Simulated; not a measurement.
{"formula": "Cs2NaAsO4", "space_group": "P2_1/m", "property": "Seebeck coefficient against doping and temperature", "of": {"carriers": "holes"}, "method": {"name": "Boltzmann equation at a constant relaxation time, on r²SCAN's bands with spin–orbit coupling", "program": "The DFT code and BoltzTraP2 26.3.1", "known_error": "In our only tests with gaps over 1 eV in r²SCAN, on three oxides and TiCoSb, whose gaps reach 2.2 eV, it fell short of all 14 measured coefficients, typically by a third."}, "notes": ["BoltzTraP2 interpolated the bands from 138 k-points that symmetry leaves distinct, and misses further points near the edges by about 2 meV.", "Each mass is that of one parabolic band with as many holes and the same conductivity or Seebeck coefficient.", "The values without an axis are for grains of all orientations side by side. In so low a symmetry the axes are the conductivity's principal ones, which are found anew at each doping and temperature.", "While one sign of carrier conducts, the coefficient depends on how the relaxation time changes with energy, and not on its length. The second set of values has scattering in proportion to the density of states, which in doped crystals missed measurements by more, nearly always falling short, and sometimes had the wrong sign.", "Doping only moves the Fermi level in the static crystal's bands, which is crude at 10²¹ per cm³. Phonon drag and polarons are left out, and whether the crystal can be so doped or so heated isn't calculated.", "The remaining notes are on the crystal's structure and ground state.", "The gap in r²SCAN is typically 20 to 30% too narrow, by our tests."], "caution": "Some of these results are doubtful; see the notes after them.", "values": {"net_doping_per_cm3": [1e+18, 1e+19, 1e+20, 1e+21], "seebeck_coefficient_microvolt_per_K": {"300 K": [765, 567, 370, 185], "600 K": [852, 653, 455, 260], "900 K": [882, 684, 486, 288]}, "seebeck_coefficient_with_scattering_by_density_of_states_microvolt_per_K": {"300 K": [703, 504, 307, 119], "600 K": [803, 604, 406, 214], "900 K": [852, 654, 456, 260]}, "seebeck_coefficient_by_axis_microvolt_per_K": {"best conducting": {"300 K": [750, 552, 354, 164], "600 K": [838, 640, 442, 247], "900 K": [876, 678, 480, 282]}, "second": {"300 K": [785, 587, 393, 234], "600 K": [876, 678, 480, 281], "900 K": [893, 694, 496, 296]}, "third": {"300 K": [860, 661, 460, 238], "600 K": [871, 673, 474, 277], "900 K": [892, 694, 495, 296]}}, "conductivity_over_relaxation_time_1e18_per_ohm_m_s": {"300 K": [0.0036, 0.036, 0.36, 3.1], "600 K": [0.0022, 0.022, 0.22, 2.1], "900 K": [0.0016, 0.016, 0.16, 1.6]}, "conductivity_over_relaxation_time_by_axis_1e18_per_ohm_m_s": {"best conducting": {"300 K": [0.0079, 0.079, 0.78, 6.5], "600 K": [0.0042, 0.042, 0.42, 3.9], "900 K": [0.003, 0.03, 0.3, 2.8]}, "second": {"300 K": [0.0021, 0.021, 0.21, 1.9], "600 K": [0.0017, 0.017, 0.17, 1.6], "900 K": [0.0013, 0.013, 0.13, 1.3]}, "third": {"300 K": [0.0008, 0.008, 0.08, 0.81], "600 K": [0.0007, 0.007, 0.069, 0.67], "900 K": [0.00055, 0.0055, 0.055, 0.53]}}, "fermi_level_below_the_valence_band_top_eV": {"300 K": [-0.18, -0.12, -0.06, 0.01], "600 K": [-0.41, -0.29, -0.17, -0.05], "900 K": [-0.67, -0.49, -0.31, -0.13]}, "conductivity_mass_in_electron_masses": {"300 K": [7.8, 7.8, 7.9, 9.1], "600 K": [13, 13, 13, 14], "900 K": [17, 17, 17, 18]}, "seebeck_mass_in_electron_masses": {"300 K": [8.2, 8.2, 8.2, 8.4], "600 K": [8.0, 8.0, 8.0, 7.9], "900 K": [6.8, 6.8, 6.8, 6.6]}, "highest_power_factor_over_relaxation_time_1e10_W_per_m_K2_s": {"300 K": 11, "600 K": 14, "900 K": 13}, "doping_at_that_power_factor_per_cm3": {"300 K": 1e+21, "600 K": 1e+21, "900 K": 1e+21}, "seebeck_coefficient_at_that_power_factor_microvolt_per_K": {"300 K": 185, "600 K": 260, "900 K": 288}, "gap_of_these_bands_eV": 4.61}, "structure": {"cell": {"a": 6.052, "b": 6.158, "c": 8.29, "beta": 92.25}, "sites": [["Cs", "2e", 0.1639, 0.25, 0.1878], ["Cs", "2e", 0.7017, 0.25, 0.4934], ["Na", "2e", 0.6389, 0.25, 0.9775], ["As", "2e", 0.2132, 0.25, 0.7613], ["O", "2e", 0.2023, 0.25, 0.5567], ["O", "2e", 0.9526, 0.25, 0.8306], ["O", "4f", 0.3543, 0.0283, 0.8325]], "relaxed_in": "r²SCAN", "starting_structure": "a measured one from the Crystallography Open Database"}, "ground_state": {"method": "r²SCAN", "program": "dft", "energy_above_hull_meV_per_atom": 0, "magnetic_order": "none"}, "notes_on_the_results": {"notes": ["The holes are so heavy that they may hop rather than move in bands, which the calculation assumes.", "The bands have a gap of 4.61 eV, against a gap of 4.61 eV without spin–orbit coupling.", "Within 0.3 eV of their top, the valence bands have maxima at the zone-boundary point k = (0.5, 0, −0.5) (one valley), at the zone-boundary point k = (0, 0, 0.5) (one valley, 0.05 eV lower), at the zone-boundary point k = (0, 0, 0.5) (one valley, 0.07 eV lower), at Γ (one valley, 0.10 eV lower) and further off at other points. Here k is in the reciprocal axes of the conventional cell. Valleys with a barrier of under 15 meV between them count as one.", "The highest power factor is sought among the dopings of 10¹⁷ to 10²¹ per cm³ that give the coefficient the carriers' own sign, and leave the Fermi level within 0.5 eV of the gap. At 300, 600 and 900 K it is still rising at one of those limits."]}, "run_times": {"this_property": ["r²SCAN+SOC single point with band energies, 3 runs (16 atoms, 36 k-points): from 19 s (bands at 48 k-points) to 33 s (bands at 84 k-points) on 16 vCPUs (AMD EPYC), summing to 73 s.", "BoltzTraP2, band interpolation and Boltzmann transport (16 atoms, 16 bands, 138 irreducible k-points): 5 s on 4 vCPUs (AMD EPYC).", "BoltzTraP2, band interpolation and search for valleys (16 atoms, 16 bands, 138 irreducible k-points): 3 s on 4 vCPUs (AMD EPYC).", "Together these used 20 vCPU-minutes."]}}